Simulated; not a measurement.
{"formula": "KMnSbI6", "space_group": "P312", "property": "relaxed structure and formation energy", "method": {"name": "r²SCAN+U+rVV10 (U = 1.7 eV on Mn)", "program": "our DFT code", "known_error": "On oxides and halides with a U in our tests, it missed measured formation enthalpies by 0.03 eV per atom and volumes by 2% on average. Its competing phases and elements may have used any of our builds. Put on one zero, their energies agreed within 0.13 meV per atom in nine of ten, but about one magnetic run in fifty ended in another state."}, "notes": ["A learned potential took the relaxation's first steps, and DFT finished it. No distortion of lower symmetry was looked for, except any that an order of spins or orbitals brings, so the crystal may be unstable against one.", "The values with spin–orbit coupling rest on a further run, with no atom moved and the spins started along c. All the others leave it out. In our tests on six compounds, our DFT code and VASP differed by 0.01 eV per atom on average in the coupling's effect on the formation energy.", "The hull is built from a list of measured and predicted phases of these elements, in the same method. Most of those were relaxed by a learned potential and then loosely by DFT, which in a few left the potential's cell as it was.", "The energies of the metals with a U, and of O₂, F₂ and Cl₂, each have a shift that is fitted to measured formation enthalpies.", "Our list of phases has no other structure of this formula, so none was compared.", "Its gap is called direct or indirect in the zone of the magnetic cell, which is twice as large as the crystal's primitive cell and folds its bands.", "In our tests on five chlorides and bromides, the gap in r²SCAN with a U was up to 1.5 eV too narrow.", "With spin–orbit coupling a gap in r²SCAN+U+rVV10 is usually too narrow, so it needn't be nearer the real one than the gap without.", "r²SCAN+U+rVV10 can choose the wrong magnetic order, or give one to a crystal that really has none."], "caution": "Some of these results are doubtful; see the notes after them.", "values": {"formation_energy_eV_per_atom": -0.793, "energy_above_hull_meV_per_atom": 37, "band_gap_eV": 2.63, "gap_is_direct": true, "least_direct_gap_eV": 2.63, "density_g_per_cm3": 4.34, "volume_Å3_per_atom": 41.51, "magnetic_order": "antiferromagnetic", "kind_of_order_is_decided_in_this_method": true, "net_moment_μB_per_formula_unit": 0.0, "formation_energy_with_spin_orbit_eV_per_atom": -0.776, "band_gap_with_spin_orbit_eV": 2.24, "dimensions_of_bonding": 3, "is_polar": false, "nearest_neighbours_Å": {"Mn–I": 2.92, "Sb–I": 3.03, "K–I": 3.44}, "neighbours": {"K": "6 I at 3.44 Å [KI₆ octahedron]", "Mn": "6 I at 2.92 Å [MnI₆ octahedron, angles 86 to 97°]", "Sb": "6 I at 3.03 Å [SbI₆ octahedron, angles 82 to 97°]", "I": "1 Mn at 2.92 Å, 1 Sb at 3.03 Å (Mn–I–Sb 96°) and 1 K at 3.44 Å"}, "lowest_mixture_of_other_formulas": [{"formula": "K3Sb2I9", "space_group": "P2_1/c", "share_of_atoms": 0.518, "formation_energy_eV_per_atom": -0.95, "structure_is_by_analogy": true}, {"formula": "MnI2", "space_group": "P-3m1", "share_of_atoms": 0.333, "formation_energy_eV_per_atom": -0.848, "structure_is_from": "the Materials Project"}, {"formula": "SbI3", "space_group": "R-3", "share_of_atoms": 0.148, "formation_energy_eV_per_atom": -0.367, "structure_is_from": "the Materials Project"}], "energy_above_that_mixture_meV_per_atom": 37}, "structure": {"cell": {"a": 7.625, "c": 7.42}, "sites": [["K", "1a", 0, 0, 0], ["Mn", "1d", "1/3", "2/3", 0.5], ["Sb", "1f", "2/3", "1/3", 0.5], ["I", "6l", 0.0114, 0.3729, 0.7316]], "relaxed_in": "r²SCAN+U+rVV10 (U = 1.7 eV on Mn)", "before_relaxation": {"source": "a calculated one from the Alexandria database", "space_group": "P312", "cell": {"a": 7.712, "c": 7.857}, "sites": [["K", "1a", 0, 0, 0], ["Mn", "1d", "1/3", "2/3", 0.5], ["Sb", "1f", "2/3", "1/3", 0.5], ["I", "6l", 0.0142, 0.3764, 0.7177]]}}, "notes_on_the_results": {"notes": ["Through its 6 I, Mn shares edges with 3 Sb. Through its 6 I, Sb shares edges with 3 Mn. That count leaves out K.", "The formation energy is relative to bcc K, Mn's fitted energy, rhombohedral Sb and solid I₂.", "The spins lie 7.4 Å or more apart and hardly couple, so they would be paramagnetic at all but the lowest temperatures.", "Occupations of the d shells' natural orbitals, out of 1 for each spin, with U = 1.7 eV on Mn: Mn, majority 1.00 × 5 and minority 0.11 × 2, 0.02 × 3.", "Its band edges weren't searched for again with spin–orbit coupling, so its gap with that may be too wide."]}, "run_times": {"relaxation_and_ground_state": ["The learned potential PET-OMat, first guess at the structure, which DFT may not use (9 atoms): 13 s on 4 vCPUs (Intel Xeon).", "Our DFT code, r²SCAN+U+rVV10 single point, 6 runs (spin-polarised): from 20 s (9 atoms, 3×3×3 k-mesh) to 40 s (18 atoms, 18 k-points, light settings) on 4 vCPUs (Intel Xeon), summing to 2.8 min.", "Our DFT code, r²SCAN+U+rVV10 single point, 2 runs (18 atoms, spin-polarised, light settings): 19 s (32 k-points) and 24 s (24 k-points) on 16 vCPUs (Intel Xeon).", "Our DFT code, r²SCAN+U+rVV10 relaxation, 4 runs (spin-polarised): from 20 s (9 atoms, 3×3×3 k-mesh, 7 steps) to 69 s (18 atoms, 96 k-points, 2 steps) on 16 vCPUs (Intel Xeon), summing to 2.5 min.", "Our DFT code, r²SCAN+U+rVV10 single point with band energies, 4 runs (18 atoms, spin-polarised): from 33 s (12 k-points, bands at 15 k-points) to 2.6 min (96 k-points, bands at 50 k-points) on 16 vCPUs, summing to 7.0 min.", "Our DFT code, r²SCAN+U+rVV10+SOC single point with band energies (18 atoms, 12 k-points, bands at 15 k-points): 66 s on 16 vCPUs (Intel Xeon).", "Together these used 3.2 vCPU-hours."]}}